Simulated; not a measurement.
{"formula": "HgF", "space_group": "I4/mmm", "property": "relaxed structure and ground state", "method": {"name": "rev-vdW-DF2", "program": "VASP 6.6.1", "in_general": "The crystal is relaxed with density functional theory in VASP, a plane-wave PAW code, using rev-vdW-DF2, a nonlocal van der Waals functional, with spin. DFT starts from a learned potential's guess (PET-MAD or PET-OMat) where that lies near the starting structure, and from the starting structure too where the guess goes far. A few collinear magnetic orders are tried wherever a moment survives, and the relaxation keeps the starting symmetry unless such an order lowers it. All this is at 0 K, for perfectly ordered crystals, without zero-point energy, spin–orbit coupling or a Hubbard U. VASP gives the energies, forces and stresses, and our own optimiser moves the atoms and the cell, with the stress corrected for the finite cutoff."}, "structure": {"cell": {"a": 3.727, "c": 10.964}, "sites": [["Hg", "4e", 0, 0, 0.1163], ["F", "4e", 0, 0, 0.3132]], "relaxed_in": "rev-vdW-DF2", "starting_structure": "a measured one from the Crystallography Open Database", "before_relaxation": {"space_group": "I4/mmm", "cell": {"a": 3.66, "c": 10.9}, "sites": [["Hg", "4e", 0, 0, 0.111], ["F", "4e", 0, 0, 0.323]]}}, "values": {"volume_Å3_per_atom": 19.04, "density_g_per_cm3": 9.58, "formation_energy_eV_per_atom": -1.237, "band_gap_eV": 1.65, "least_direct_gap_eV": 2.48, "magnetic_order": "none"}, "measured": ["Measured at an unlisted temperature: a = 3.660 Å and c = 10.900 Å (Wyckoff, Crystal Structures, volume 1, 1963; COD 9008977). The relaxed volume is 4.3% larger. In the measured cell, the relaxed fractional coordinates put every atom within 0.11 Å of its measured place."], "notes_on_the_results": {"notes": ["Relaxed HgF: space group I4/mmm, 4 atoms in the primitive cell, 19.04 Å³ per atom, 9.58 g/cm³", "Neighbours: Hg has 5 F (1 at 2.16 and 4 at 2.75 Å) and 1 Hg at 2.55 Å. F has 5 Hg (1 at 2.16 and 4 at 2.75 Å).", "The strongest bonds, judged by their lengths, form separate Hg₂F₂ groups, and the shortest contact between those is Hg–F at 2.75 Å.", "Formation energy: −1.237 eV per atom, from β-Hg (space group I4/mmm; rev-vdW-DF2 puts this form 18 meV per atom lower than α-Hg) and F₂ molecules.", "Magnetism: no moments survive from a start with parallel spins.", "Band gap (rev-vdW-DF2): 1.65 eV, indirect, from a point near k = (0.4, 0.4, 1) to the zone-boundary point k = (0, 0, 1). The least direct gap is 2.48 eV, at the zone-boundary point k = (0, 0, 1). Here k is in the reciprocal axes of the conventional cell."]}, "run_times": {"this_calculation": ["VASP, rev-vdW-DF2 single point (4 atoms, 75 k-points, spin-polarised, light settings): 25 s on 16 vCPUs (Intel Xeon).", "The learned potential PET-OMat, finite-difference Hessian to precondition DFT's relaxation, 2 runs (4 atoms): 9 to 12 s each on 4 vCPUs (Intel Xeon).", "VASP, rev-vdW-DF2 relaxation, 2 runs (4 atoms): 48 s (75 k-points, 4 steps) and 61 s (243 k-points, 3 steps) on 16 vCPUs (Intel Xeon).", "VASP, rev-vdW-DF2 single point with band energies (4 atoms, 147 k-points, bands at 101 k-points): 44 s on 16 vCPUs (Intel Xeon).", "Together these used 49 vCPU-minutes."]}}